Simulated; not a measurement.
{"material": "amorphous Si₁O₀.₄₄N₁.₀₄ on SiGe₃", "family": "amorphous insulators on silicon, germanium and other cubic channels", "design": {"channel": "SiGe3", "host": "Si", "guest": null, "share": 0.5, "nitrogen": 0.7}, "what": "one periodic stack of amorphous Si₁O₀.₄₄N₁.₀₄ and SiGe₃(001), with two interfaces", "formula": "Ge64N74O31Si87", "method": "A stack is periodic, with two abrupt interfaces on SiGe₃(001), and has no native oxide, interlayer, hydrogen or fixed charge. The insulator has just enough extra anions to take the electrons of the faces' cut bonds. The channel is an unstrained, ordered cell of eight atoms, and not a random alloy. The insulator was melted and quenched between the faces by the learned potential PET-MAD, with every mass set to 25 u, under restraints that keep the channel whole, its back bonds free of anions, the anions apart and the film unpolarised. Then r²SCAN relaxed it for up to about eight steps at one k-point, with the channel's inner planes held, and lined up the two sides by the potentials at their atoms. The insulator's edges are medians over 5 cells of the glass alone, which PET-MAD quenched and r²SCAN relaxed. They are from PBE0 with 1/ε∞ of exact exchange, in one snapshot of PET-MAD's zero-point and 300 K vibrations. The channel's edges are HSE06's at r²SCAN's lattice, with the valence edge raised as spin–orbit coupling raises r²SCAN's. The code is our DFT code, but for the channel's lattice and spin–orbit shift and the glass's ε∞, which are VASP's.", "check_against_measurements": {"summary": "This method failed its check, against internal photoemission from one group on 12 channels and photoemission from seven groups on silicon. Between channels, a change in the insulator's conduction edge over the channel's valence edge was 0.68 eV off (root mean square), where 0.5 was allowed and predicting no change gives 0.70. A change of insulator was 0.69 eV off for electrons, against 0.64, and 0.87 for holes, against 0.92. Without silica, both were about twice as far off as predicting no change. Against internal photoemission, the conduction edges of insulators other than silica lay 0.5 eV too low on silicon, on average, and 0.5 eV too high on germanium. Barriers for holes were 0.7 eV too high on average, and Al₂O₃'s and HfO₂'s on silicon 0.9 to 2.3 eV too high. Nine of the alloy channels weren't compared, SiGe among them. The channel's gap, which the barrier for electrons subtracts, is unchecked, as are the density, the permittivity and the bonds.", "properties": {}}, "caveats": ["The potential feels no long-range field, and it sets where the ions near the interface end up, and so the interface's dipole. Melting eight pairs again in r²SCAN moved their mean barriers by up to 0.7 eV, and the standard errors leave that out.", "A stack has a gap if r²SCAN gives it over 0.3 eV at its one k-point. The others are averaged in, and the mean is unsound if they are the majority.", "By our own rule, a cell is partly crystallised if its cations' strongest Bragg peak is over half a perfect crystal's. Glassy ones have 0.15 to 0.4 of it, and some lie between.", "The hybrid's gaps of these glasses can miss those of real films by about 2 eV either way. Silica's is 9.9 eV against a measured 8.9 (Afanas'ev and Stesmans, 2000)."], "this_stack": {"electron_barrier_ev": null, "hole_barrier_ev": null, "r2scan_gap_at_one_k_point_ev": 0.105}, "mean_of_all_stacks": {"electron_barrier_ev": null, "hole_barrier_ev": null, "percent_with_a_gap": 10.0}, "partly_crystallised": false, "strongest_bragg_peak_of_the_cations": 0.18, "mean_atom_of_the_channel_faces": {"bonds_to_insulator_anions": 1.812, "bonds_to_insulator_cations": 0.25, "bonds_along_the_face": 0.25, "share_with_under_four_bonds": 0.0}, "largest_force_left_ev_angstrom": 0.133, "quench_ps": 13.8, "structure_from_learned_potential": {"lattice_angstrom": [[11.229, 0.0, 0.0], [0.0, 11.229, 0.0], [0.0, 0.0, 31.148]], "sites_fractional": [["Ge", 0.9613, 0.9584, 0.4522], ["Ge", 0.2906, 0.2489, 0.4494], ["Ge", 0.0258, 0.5034, 0.4365], ["Ge", 0.2165, 0.7105, 0.4606], ["Ge", 0.5351, 0.9922, 0.4505], ["Ge", 0.7397, 0.2098, 0.4519], ["Ge", 0.4739, 0.4785, 0.4655], ["Ge", 0.7787, 0.7862, 0.4482], ["Ge", 0.3946, 0.1108, 0.404], ["Ge", 0.3677, 0.6092, 0.4108], ["Ge", 0.8755, 0.1061, 0.4034], ["Ge", 0.8817, 0.6367, 0.3999], ["Si", 0.1474, 0.3595, 0.4026], ["Si", 0.1674, 0.9065, 0.4346], ["Si", 0.6699, 0.393, 0.4198], ["Si", 0.6379, 0.8712, 0.4003], ["Si", 0.25, 0.9942, 0.366], ["Si", 0.2515, 0.4971, 0.3598], ["Si", 0.7479, 0.9985, 0.357], ["Si", 0.7546, 0.5023, 0.362], ["Ge", 0.0021, 0.2461, 0.3622], ["Ge", 0.0216, 0.7706, 0.3627], ["Ge", 0.5152, 0.265, 0.3661], ["Ge", 0.4969, 0.7433, 0.3638], ["Ge", 0.1264, 0.1236, 0.3154], ["Ge", 0.3736, 0.3764, 0.3154], ["Ge", 0.1264, 0.6236, 0.3154], ["Ge", 0.3736, 0.8764, 0.3154], ["Ge", 0.6264, 0.1236, 0.3154], ["Ge", 0.8736, 0.3764, 0.3154], ["Ge", 0.6264, 0.6236, 0.3154], ["Ge", 0.8736, 0.8764, 0.3154], ["Ge", 0.0014, 0.9986, 0.2694], ["Ge", 0.2486, 0.2514, 0.2694], ["Ge", 0.0014, 0.4986, 0.2694], ["Ge", 0.2486, 0.7514, 0.2694], ["Ge", 0.5014, 0.9986, 0.2694], ["Ge", 0.7486, 0.2514, 0.2694], ["Ge", 0.5014, 0.4986, 0.2694], ["Ge", 0.7486, 0.7514, 0.2694], ["Ge", 0.3736, 0.1236, 0.2243], ["Ge", 0.3736, 0.6236, 0.2243], ["Ge", 0.8736, 0.1236, 0.2243], ["Ge", 0.8736, 0.6236, 0.2243], ["Si", 0.1264, 0.3764, 0.2243], ["Si", 0.1264, 0.8764, 0.2243], ["Si", 0.6264, 0.3764, 0.2243], ["Si", 0.6264, 0.8764, 0.2243], ["Si", 0.2486, 0.9986, 0.1803], ["Si", 0.2486, 0.4986, 0.1803], ["Si", 0.7486, 0.9986, 0.1803], ["Si", 0.7486, 0.4986, 0.1803], ["Ge", 0.0014, 0.2514, 0.1802], ["Ge", 0.0014, 0.7514, 0.1802], ["Ge", 0.5014, 0.2514, 0.1802], ["Ge", 0.5014, 0.7514, 0.1802], ["Ge", 0.1264, 0.1236, 0.1352], ["Ge", 0.3736, 0.3764, 0.1352], ["Ge", 0.1264, 0.6236, 0.1352], ["Ge", 0.3736, 0.8764, 0.1352], ["Ge", 0.6264, 0.1236, 0.1352], ["Ge", 0.8736, 0.3764, 0.1352], ["Ge", 0.6264, 0.6236, 0.1352], ["Ge", 0.8736, 0.8764, 0.1352], ["Ge", 0.0003, 0.0013, 0.0863], ["Ge", 0.2425, 0.2601, 0.0898], ["Ge", 0.987, 0.5087, 0.0897], ["Ge", 0.2538, 0.7528, 0.0893], ["Ge", 0.489, 0.0122, 0.0908], ["Ge", 0.7577, 0.2487, 0.0898], ["Ge", 0.4944, 0.5095, 0.0872], ["Ge", 0.7462, 0.7568, 0.0878], ["Ge", 0.3616, 0.137, 0.0435], ["Ge", 0.3778, 0.6446, 0.0366], ["Ge", 0.8795, 0.1301, 0.0392], ["Ge", 0.8621, 0.6283, 0.0389], ["Si", 0.1211, 0.3916, 0.0484], ["Si", 0.1369, 0.8808, 0.0446], ["Si", 0.6379, 0.3878, 0.0516], ["Si", 0.6322, 0.9066, 0.0507], ["Si", 0.2576, 0.999, 0.9968], ["Si", 0.1926, 0.5546, 0.0086], ["Si", 0.7278, 0.0258, 0.9977], ["Si", 0.7552, 0.4735, 0.9962], ["Ge", 0.9897, 0.29, 0.9977], ["Ge", 0.0461, 0.7166, 0.008], ["Ge", 0.5313, 0.2459, 0.0109], ["Ge", 0.497, 0.8243, 0.0003], ["Si", 0.9119, 0.3773, 0.6564], ["N", 0.4741, 0.6679, 0.7215], ["Si", 0.1532, 0.4628, 0.6759], ["O", 0.0423, 0.8906, 0.6799], ["Si", 0.9446, 0.7775, 0.8006], ["N", 0.2326, 0.1365, 0.6381], ["O", 0.9948, 0.2725, 0.634], ["Si", 0.3722, 0.6545, 0.5376], ["Si", 0.8648, 0.1786, 0.8856], ["N", 0.005, 0.0611, 0.4963], ["N", 0.4054, 0.3356, 0.4807], ["N", 0.6163, 0.123, 0.9818], ["Si", 0.1789, 0.5013, 0.761], ["Si", 0.333, 0.0914, 0.76], ["O", 0.9197, 0.3095, 0.8722], ["N", 0.6829, 0.9833, 0.7948], ["N", 0.5438, 0.4886, 0.6114], ["Si", 0.5704, 0.7658, 0.6932], ["Si", 0.5944, 0.8057, 0.5282], ["Si", 0.4614, 0.0937, 0.5801], ["Si", 0.8707, 0.6005, 0.6518], ["N", 0.3981, 0.9106, 0.8724], ["O", 0.592, 0.3551, 0.7303], ["Si", 0.2455, 0.8518, 0.7583], ["Si", 0.7585, 0.5607, 0.8103], ["Si", 0.7189, 0.4494, 0.5876], ["N", 0.7774, 0.2516, 0.5071], ["O", 0.4899, 0.7204, 0.5645], ["Si", 0.8013, 0.5841, 0.9121], ["O", 0.9702, 0.4198, 0.4896], ["N", 0.9471, 0.0701, 0.7203], ["Si", 0.7676, 0.9509, 0.8413], ["Si", 0.3534, 0.6412, 0.9032], ["N", 0.8039, 0.4703, 0.6351], ["Si", 0.3585, 0.2251, 0.8962], ["N", 0.5107, 0.191, 0.8923], ["Si", 0.9387, 0.4042, 0.7521], ["N", 0.99, 0.084, 0.8952], ["Si", 0.3479, 0.9111, 0.5138], ["Si", 0.6117, 0.8924, 0.76], ["N", 0.6077, 0.7235, 0.6433], ["Si", 0.1967, 0.6757, 0.8299], ["O", 0.196, 0.1336, 0.7548], ["N", 0.3467, 0.999, 0.562], ["O", 0.994, 0.2447, 0.5467], ["N", 0.383, 0.9409, 0.9735], ["O", 0.7943, 0.4326, 0.7823], ["N", 0.1466, 0.316, 0.6973], ["Si", 0.8953, 0.1957, 0.7347], ["N", 0.7316, 0.5816, 0.8631], ["Si", 0.2581, 0.7155, 0.6144], ["N", 0.8737, 0.3925, 0.9894], ["Si", 0.1309, 0.2577, 0.7478], ["Si", 0.7174, 0.5833, 0.5034], ["Si", 0.2838, 0.012, 0.8552], ["O", 0.6966, 0.8833, 0.8787], ["Si", 0.5198, 0.3023, 0.8522], ["Si", 0.8988, 0.331, 0.5238], ["N", 0.5298, 0.8038, 0.7948], ["N", 0.4995, 0.9075, 0.5021], ["Si", 0.512, 0.339, 0.6063], ["N", 0.6442, 0.4818, 0.4664], ["Si", 0.0022, 0.9398, 0.7271], ["O", 0.8412, 0.4132, 0.5594], ["Si", 0.8245, 0.7147, 0.7386], ["N", 0.9581, 0.5304, 0.9088], ["N", 0.91, 0.89, 0.8373], ["Si", 0.5335, 0.2483, 0.7011], ["N", 0.238, 0.9708, 0.481], ["N", 0.171, 0.5171, 0.9553], ["Si", 0.1166, 0.138, 0.9238], ["Si", 0.9985, 0.559, 0.5179], ["N", 0.2377, 0.199, 0.5037], ["O", 0.756, 0.2099, 0.9193], ["O", 0.3146, 0.2972, 0.94], ["Si", 0.2458, 0.4005, 0.8327], ["N", 0.3773, 0.6708, 0.6459], ["N", 0.2262, 0.8686, 0.6232], ["O", 0.6818, 0.5578, 0.5531], ["O", 0.3483, 0.0834, 0.8134], ["N", 0.6943, 0.8477, 0.5665], ["N", 0.4207, 0.246, 0.5719], ["N", 0.6743, 0.7511, 0.7377], ["N", 0.6056, 0.0844, 0.563], ["Si", 0.156, 0.0724, 0.5105], ["Si", 0.142, 0.2659, 0.6436], ["N", 0.4096, 0.1668, 0.7201], ["Si", 0.4256, 0.8703, 0.9255], ["Si", 0.1804, 0.4874, 0.5779], ["O", 0.3476, 0.7497, 0.9365], ["N", 0.6044, 0.5609, 0.7978], ["Si", 0.5063, 0.6304, 0.618], ["N", 0.1645, 0.3982, 0.8804], ["Si", 0.595, 0.0189, 0.666], ["Si", 0.0216, 0.9725, 0.8594], ["N", 0.9173, 0.8281, 0.7491], ["N", 0.055, 0.2739, 0.9416], ["N", 0.2052, 0.6495, 0.8841], ["Si", 0.1536, 0.8125, 0.6685], ["Si", 0.5756, 0.5687, 0.8525], ["N", 0.8764, 0.3344, 0.7072], ["Si", 0.6841, 0.3268, 0.7688], ["O", 0.1433, 0.6786, 0.6457], ["N", 0.8271, 0.0875, 0.5693], ["Si", 0.6162, 0.204, 0.9343], ["N", 0.034, 0.513, 0.7563], ["N", 0.6108, 0.2599, 0.8119], ["N", 0.8538, 0.7293, 0.6289], ["N", 0.6573, 0.3067, 0.5876], ["N", 0.4653, 0.0554, 0.6364], ["Si", 0.7139, 0.9921, 0.5829], ["N", 0.4585, 0.2901, 0.6559], ["N", 0.6896, 0.5205, 0.9474], ["N", 0.2419, 0.7723, 0.7119], ["N", 0.3977, 0.513, 0.9286], ["O", 0.8421, 0.6118, 0.7041], ["Si", 0.3352, 0.6547, 0.6987], ["N", 0.1569, 0.9378, 0.8512], ["O", 0.1529, 0.0624, 0.9675], ["N", 0.3655, 0.319, 0.8502], ["N", 0.1951, 0.4088, 0.6267], ["N", 0.2487, 0.5311, 0.7125], ["O", 0.0042, 0.501, 0.6645], ["O", 0.2518, 0.4039, 0.5448], ["Si", 0.3338, 0.296, 0.5291], ["Si", 0.5499, 0.4542, 0.9308], ["Si", 0.7101, 0.1956, 0.5538], ["N", 0.7055, 0.9524, 0.6367], ["O", 0.0623, 0.7114, 0.8176], ["N", 0.7904, 0.1014, 0.8477], ["N", 0.7638, 0.2023, 0.7616], ["Si", 0.0897, 0.6152, 0.9216], ["Si", 0.5578, 0.6744, 0.7665], ["O", 0.6309, 0.1056, 0.4699], ["Si", 0.7282, 0.7996, 0.6195], ["N", 0.8402, 0.6686, 0.7914], ["N", 0.5626, 0.9176, 0.7076], ["Si", 0.3734, 0.1584, 0.6621], ["O", 0.3457, 0.952, 0.7491], ["N", 0.274, 0.6143, 0.5755], ["N", 0.046, 0.5362, 0.5662], ["N", 0.7848, 0.9371, 0.9617], ["O", 0.1165, 0.9166, 0.761], ["O", 0.863, 0.6066, 0.5051], ["Si", 0.2244, 0.0094, 0.5988], ["O", 0.0535, 0.731, 0.9496], ["N", 0.2908, 0.7763, 0.8048], ["O", 0.6339, 0.1456, 0.6894], ["N", 0.4591, 0.6685, 0.863], ["O", 0.4409, 0.5505, 0.5144], ["Si", 0.7138, 0.8425, 0.9299], ["N", 0.2514, 0.1209, 0.8934], ["N", 0.5637, 0.8223, 0.9441], ["N", 0.994, 0.2695, 0.771], ["N", 0.5529, 0.327, 0.9591], ["Si", 0.4227, 0.7996, 0.8332], ["Si", 0.0174, 0.3825, 0.9015], ["Si", 0.9687, 0.1003, 0.5491], ["N", 0.1101, 0.0468, 0.5653], ["N", 0.3045, 0.7631, 0.5096], ["Si", 0.2653, 0.4282, 0.9264], ["N", 0.2434, 0.5414, 0.8089], ["O", 0.7991, 0.7219, 0.9279], ["N", 0.6656, 0.7222, 0.4903], ["Si", 0.7058, 0.1345, 0.8041], ["N", 0.0978, 0.6034, 0.4774], ["N", 0.5634, 0.4323, 0.8761], ["O", 0.2121, 0.3521, 0.7804]]}, "structure_after_r2scan": {"lattice_angstrom": [[11.229, 0.0, 0.0], [0.0, 11.229, 0.0], [0.0, 0.0, 31.148]], "sites_fractional": [["Ge", 0.9588, 0.9506, 0.4505], ["Ge", 0.2839, 0.2438, 0.447], ["Ge", 0.0216, 0.4997, 0.4331], ["Ge", 0.2145, 0.705, 0.4576], ["Ge", 0.5306, 0.9891, 0.4479], ["Ge", 0.7356, 0.2071, 0.4491], ["Ge", 0.4658, 0.4737, 0.463], ["Ge", 0.7784, 0.7823, 0.4468], ["Ge", 0.3895, 0.1067, 0.4024], ["Ge", 0.3643, 0.6043, 0.409], ["Ge", 0.8737, 0.1005, 0.4029], ["Ge", 0.8776, 0.633, 0.3988], ["Si", 0.1434, 0.3561, 0.4009], ["Si", 0.1631, 0.8998, 0.4317], ["Si", 0.6665, 0.39, 0.4168], ["Si", 0.6366, 0.8679, 0.3994], ["Si", 0.2451, 0.9903, 0.3642], ["Si", 0.248, 0.4938, 0.3582], ["Si", 0.7451, 0.9966, 0.3561], ["Si", 0.7522, 0.5011, 0.3601], ["Ge", 0.9973, 0.2425, 0.3611], ["Ge", 0.0201, 0.7693, 0.3629], ["Ge", 0.5132, 0.2634, 0.366], ["Ge", 0.4949, 0.7417, 0.363], ["Ge", 0.1264, 0.1236, 0.3154], ["Ge", 0.3736, 0.3764, 0.3154], ["Ge", 0.1264, 0.6236, 0.3154], ["Ge", 0.3736, 0.8764, 0.3154], ["Ge", 0.6264, 0.1236, 0.3154], ["Ge", 0.8736, 0.3764, 0.3154], ["Ge", 0.6264, 0.6236, 0.3154], ["Ge", 0.8736, 0.8764, 0.3154], ["Ge", 0.0014, 0.9986, 0.2694], ["Ge", 0.2486, 0.2514, 0.2694], ["Ge", 0.0014, 0.4986, 0.2694], ["Ge", 0.2486, 0.7514, 0.2694], ["Ge", 0.5014, 0.9986, 0.2694], ["Ge", 0.7486, 0.2514, 0.2694], ["Ge", 0.5014, 0.4986, 0.2694], ["Ge", 0.7486, 0.7514, 0.2694], ["Ge", 0.3736, 0.1236, 0.2243], ["Ge", 0.3736, 0.6236, 0.2243], ["Ge", 0.8736, 0.1236, 0.2243], ["Ge", 0.8736, 0.6236, 0.2243], ["Si", 0.1264, 0.3764, 0.2243], ["Si", 0.1264, 0.8764, 0.2243], ["Si", 0.6264, 0.3764, 0.2243], ["Si", 0.6264, 0.8764, 0.2243], ["Si", 0.2486, 0.9986, 0.1803], ["Si", 0.2486, 0.4986, 0.1803], ["Si", 0.7486, 0.9986, 0.1803], ["Si", 0.7486, 0.4986, 0.1803], ["Ge", 0.0014, 0.2514, 0.1802], ["Ge", 0.0014, 0.7514, 0.1802], ["Ge", 0.5014, 0.2514, 0.1802], ["Ge", 0.5014, 0.7514, 0.1802], ["Ge", 0.1264, 0.1236, 0.1352], ["Ge", 0.3736, 0.3764, 0.1352], ["Ge", 0.1264, 0.6236, 0.1352], ["Ge", 0.3736, 0.8764, 0.1352], ["Ge", 0.6264, 0.1236, 0.1352], ["Ge", 0.8736, 0.3764, 0.1352], ["Ge", 0.6264, 0.6236, 0.1352], ["Ge", 0.8736, 0.8764, 0.1352], ["Ge", 0.999, 0.002, 0.0862], ["Ge", 0.241, 0.2605, 0.0897], ["Ge", 0.9838, 0.5088, 0.0893], ["Ge", 0.2525, 0.7534, 0.0885], ["Ge", 0.4883, 0.013, 0.0901], ["Ge", 0.7562, 0.249, 0.0892], ["Ge", 0.4938, 0.5098, 0.0872], ["Ge", 0.7443, 0.7565, 0.0876], ["Ge", 0.358, 0.1355, 0.0423], ["Ge", 0.3747, 0.6409, 0.0353], ["Ge", 0.8734, 0.1261, 0.0378], ["Ge", 0.8576, 0.6264, 0.038], ["Si", 0.1163, 0.3889, 0.0476], ["Si", 0.1323, 0.8793, 0.0436], ["Si", 0.6339, 0.3855, 0.0505], ["Si", 0.6287, 0.9032, 0.0492], ["Si", 0.2536, 0.9969, 0.996], ["Si", 0.1886, 0.5511, 0.0075], ["Si", 0.7217, 0.0209, 0.9949], ["Si", 0.7503, 0.4707, 0.9944], ["Ge", 0.9842, 0.2895, 0.9959], ["Ge", 0.0417, 0.7137, 0.0067], ["Ge", 0.5274, 0.2434, 0.0097], ["Ge", 0.4917, 0.8213, 0.9986], ["Si", 0.9053, 0.3713, 0.6542], ["N", 0.4687, 0.6614, 0.7193], ["Si", 0.1457, 0.4593, 0.6739], ["O", 0.0353, 0.8829, 0.6773], ["Si", 0.9377, 0.7719, 0.7987], ["N", 0.2276, 0.133, 0.6348], ["O", 0.9891, 0.2676, 0.6313], ["Si", 0.3687, 0.6508, 0.5352], ["Si", 0.8584, 0.1728, 0.8845], ["N", 0.0014, 0.0541, 0.4939], ["N", 0.3983, 0.3307, 0.4776], ["N", 0.6109, 0.1197, 0.9803], ["Si", 0.1719, 0.4958, 0.7593], ["Si", 0.3264, 0.0861, 0.7577], ["O", 0.9138, 0.3032, 0.8703], ["N", 0.678, 0.9787, 0.7927], ["N", 0.541, 0.483, 0.6079], ["Si", 0.5647, 0.7612, 0.6915], ["Si", 0.5905, 0.7996, 0.526], ["Si", 0.4568, 0.0885, 0.5776], ["Si", 0.8639, 0.5945, 0.6499], ["N", 0.3899, 0.9057, 0.8703], ["O", 0.587, 0.3501, 0.7279], ["Si", 0.2395, 0.8462, 0.7561], ["Si", 0.7517, 0.5551, 0.8086], ["Si", 0.7138, 0.4437, 0.585], ["N", 0.7736, 0.2474, 0.5043], ["O", 0.4867, 0.7163, 0.5613], ["Si", 0.7947, 0.5798, 0.9104], ["O", 0.9683, 0.4134, 0.4871], ["N", 0.9387, 0.0635, 0.7165], ["Si", 0.7615, 0.9456, 0.8396], ["Si", 0.3461, 0.6359, 0.9015], ["N", 0.7983, 0.4648, 0.6323], ["Si", 0.3508, 0.2196, 0.8945], ["N", 0.5034, 0.1855, 0.8904], ["Si", 0.9319, 0.397, 0.75], ["N", 0.9841, 0.0786, 0.8938], ["Si", 0.3443, 0.9064, 0.5113], ["Si", 0.6054, 0.8876, 0.7583], ["N", 0.6013, 0.7191, 0.6412], ["Si", 0.1896, 0.6706, 0.8282], ["O", 0.19, 0.1278, 0.7506], ["N", 0.3415, 0.9949, 0.559], ["O", 0.9905, 0.2383, 0.5435], ["N", 0.3769, 0.9371, 0.9714], ["O", 0.7871, 0.4271, 0.7798], ["N", 0.1411, 0.3112, 0.6947], ["Si", 0.8882, 0.1885, 0.7327], ["N", 0.7256, 0.5758, 0.8612], ["Si", 0.2532, 0.7092, 0.6124], ["N", 0.8662, 0.3869, 0.9844], ["Si", 0.1247, 0.2521, 0.7455], ["Si", 0.7124, 0.577, 0.5], ["Si", 0.2759, 0.0072, 0.8531], ["O", 0.6885, 0.8761, 0.8757], ["Si", 0.5129, 0.2973, 0.851], ["Si", 0.895, 0.3264, 0.5218], ["N", 0.5223, 0.7993, 0.7927], ["N", 0.4961, 0.9021, 0.499], ["Si", 0.5077, 0.3331, 0.6038], ["N", 0.636, 0.4788, 0.4621], ["Si", 0.9949, 0.9335, 0.7245], ["O", 0.8385, 0.4081, 0.5573], ["Si", 0.8175, 0.7085, 0.7368], ["N", 0.9518, 0.5259, 0.9065], ["N", 0.9036, 0.8845, 0.8352], ["Si", 0.5273, 0.2435, 0.699], ["N", 0.234, 0.9649, 0.4779], ["N", 0.1648, 0.5127, 0.9538], ["Si", 0.1106, 0.1331, 0.9227], ["Si", 0.9946, 0.5531, 0.5142], ["N", 0.2326, 0.1932, 0.5012], ["O", 0.7479, 0.2062, 0.9169], ["O", 0.3067, 0.2919, 0.9379], ["Si", 0.2388, 0.3954, 0.8312], ["N", 0.3716, 0.663, 0.6439], ["N", 0.2209, 0.8623, 0.6205], ["O", 0.6767, 0.549, 0.5491], ["O", 0.3403, 0.078, 0.811], ["N", 0.6911, 0.8413, 0.5639], ["N", 0.4163, 0.2408, 0.569], ["N", 0.6672, 0.7457, 0.736], ["N", 0.6005, 0.0782, 0.5595], ["Si", 0.1527, 0.0653, 0.5083], ["Si", 0.136, 0.2622, 0.6416], ["N", 0.4037, 0.1614, 0.7174], ["Si", 0.4183, 0.8657, 0.9238], ["Si", 0.1755, 0.4838, 0.5753], ["O", 0.3403, 0.7451, 0.9341], ["N", 0.5978, 0.5551, 0.7959], ["Si", 0.5013, 0.6232, 0.6172], ["N", 0.1576, 0.3937, 0.8786], ["Si", 0.5895, 0.0142, 0.6639], ["Si", 0.0149, 0.9664, 0.8582], ["N", 0.9106, 0.822, 0.7468], ["N", 0.0492, 0.2691, 0.9398], ["N", 0.1977, 0.644, 0.8823], ["Si", 0.1484, 0.8071, 0.6664], ["Si", 0.5691, 0.5632, 0.851], ["N", 0.8701, 0.3278, 0.7047], ["Si", 0.6772, 0.3212, 0.7671], ["O", 0.138, 0.6728, 0.6434], ["N", 0.8215, 0.0812, 0.5656], ["Si", 0.6088, 0.1992, 0.9327], ["N", 0.0272, 0.5057, 0.7529], ["N", 0.6034, 0.2551, 0.8099], ["N", 0.848, 0.7227, 0.6262], ["N", 0.652, 0.3014, 0.5842], ["N", 0.4605, 0.0505, 0.6334], ["Si", 0.7083, 0.9863, 0.5801], ["N", 0.4537, 0.2846, 0.6533], ["N", 0.683, 0.5159, 0.9454], ["N", 0.2374, 0.7671, 0.7093], ["N", 0.3902, 0.5074, 0.9264], ["O", 0.8329, 0.6064, 0.7019], ["Si", 0.3297, 0.6482, 0.697], ["N", 0.1489, 0.9347, 0.8466], ["O", 0.1484, 0.0578, 0.9659], ["N", 0.3585, 0.3132, 0.8479], ["N", 0.1874, 0.4059, 0.6243], ["N", 0.2419, 0.526, 0.7105], ["O", 0.9966, 0.4967, 0.662], ["O", 0.2467, 0.3998, 0.5419], ["Si", 0.3285, 0.2908, 0.5268], ["Si", 0.5429, 0.4498, 0.9295], ["Si", 0.7057, 0.1899, 0.551], ["N", 0.6984, 0.9477, 0.6337], ["O", 0.0557, 0.705, 0.8146], ["N", 0.7855, 0.096, 0.8457], ["N", 0.7567, 0.1965, 0.7596], ["Si", 0.0831, 0.6101, 0.9202], ["Si", 0.5509, 0.6693, 0.765], ["O", 0.6185, 0.1109, 0.4652], ["Si", 0.7229, 0.7944, 0.6176], ["N", 0.8342, 0.6618, 0.7891], ["N", 0.5589, 0.9132, 0.7052], ["Si", 0.368, 0.1531, 0.6595], ["O", 0.3395, 0.9469, 0.7464], ["N", 0.27, 0.6107, 0.5726], ["N", 0.0428, 0.5342, 0.5623], ["N", 0.7773, 0.9383, 0.9567], ["O", 0.1104, 0.9106, 0.7573], ["O", 0.8582, 0.5982, 0.5004], ["Si", 0.2196, 0.0036, 0.5966], ["O", 0.0468, 0.7259, 0.9482], ["N", 0.2844, 0.7701, 0.8025], ["O", 0.6282, 0.1421, 0.6862], ["N", 0.4512, 0.6622, 0.8606], ["O", 0.4359, 0.5464, 0.5116], ["Si", 0.7063, 0.8382, 0.9274], ["N", 0.243, 0.1162, 0.891], ["N", 0.5571, 0.8179, 0.9418], ["N", 0.9878, 0.262, 0.7682], ["N", 0.5459, 0.322, 0.9569], ["Si", 0.4156, 0.7945, 0.8315], ["Si", 0.0105, 0.3771, 0.8999], ["Si", 0.9644, 0.0946, 0.5466], ["N", 0.1057, 0.0396, 0.5625], ["N", 0.3029, 0.758, 0.5059], ["Si", 0.2578, 0.4232, 0.9248], ["N", 0.2349, 0.5358, 0.8071], ["O", 0.7924, 0.7182, 0.9253], ["N", 0.6631, 0.7177, 0.4873], ["Si", 0.6996, 0.1299, 0.8027], ["N", 0.091, 0.6018, 0.4731], ["N", 0.5568, 0.4272, 0.8746], ["O", 0.2051, 0.3469, 0.778]]}, "definitions": "The barrier for holes is the channel's valence edge less the insulator's, and that for electrons is the insulator's conduction edge less the channel's. By our own rule, the glass's valence edge passes over one filled level for every 20 anions, which in oxides usually puts it 0.2 to 0.7 eV under the highest, and with nitrogen can put it further. Its conduction edge passes over up to as many empty levels that are spread over fewer than ten atoms.", "notes_on_the_results": {"why_null": "Most of this design's stacks have no gap, so charge can cross their interfaces and pin the line-up. The mean barriers are left null, as are those of each stack with no gap."}, "run_times": ["r²SCAN and HSE06 on the channel's crystal in our DFT code (8 atoms): 227 s on 16 vCPUs (AMD EPYC).", "melt, quench and vibrations of the glass with PET-MAD, 6 runs (129 atoms): 2,822 to 3,154 s each on 4 vCPUs (AMD EPYC).", "r²SCAN relaxation of the glass in our DFT code, 5 runs (129 atoms): 83 to 142 s each on 16 vCPUs (AMD EPYC, Intel Xeon).", "levels of the glass in our DFT code, once with HSE06 and twice with dielectric-dependent PBE0, 5 runs (129 atoms): 141 to 441 s each on 16 vCPUs (AMD EPYC, Intel Xeon).", "r²SCAN relaxation of the glass in our DFT code, with no result: 363 s on 16 vCPUs (Intel Xeon).", "melt and quench of the insulator on the channel with PET-MAD, 10 runs (256 atoms): 1,129 to 1,578 s each on 16 vCPUs (AMD EPYC, Intel Xeon).", "r²SCAN relaxation of the stack in our DFT code, 10 runs (256 atoms): 159 to 475 s each on 16 vCPUs (AMD EPYC, Intel Xeon)."]}